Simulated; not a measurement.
{"material": "amorphous La₂Si₂O₇", "defect": "F in place of O", "method": "These results are calculated by density functional theory, in the hybrid HSE06 unless a key names another functional. The film is modelled by 6 periodic cells, with no surface, which were chosen from 8 for a low energy, a wide gap and few dangling bonds. First the learned potential PET-MAD-S 1.6 quenched them from the melt at about 70 K/ps, with springs to keep hot anions from pairing. r²SCAN then aged each by keeping whichever of over 100 local disturbances lowered it, and r²SCAN+rVV10 relaxed it to zero stress. Plain r²SCAN then relaxed its atoms once more. Each site is a random O atom of a cell. The film only relaxes about the defect, and isn't melted or annealed with it, so an impurity that was there during growth may be bonded otherwise. Our plane-wave PAW DFT code relaxed each charge at fixed volume and spin, first in r²SCAN (500 eV) from distorted starts and from the neighbouring charges' structures, and then in HSE06 (450 eV) from the best of those, at Γ. Spin–orbit coupling and zero-point motion are left out. Charged cells have Kumagai and Oba's correction, and vertical levels that of Gake et al., both in our own code, with the film's dielectric constants from perturbation theory in r²SCAN, at Γ in one to three of its cells.", "known_error": "In our tests, mostly on vacancies, H and main-group guests in oxides and nitrides, a site's thermodynamic level in HSE06 moved by 0.05 eV in VASP at the same structures (root mean square), by 0.2 in a cell four times as large, and by 0.2 with 60% more starts, which moved a mean of six sites by 0.1. Most hardly moved, and a few by 1 eV or more. Those starts moved HSE06's vertical levels by 0.4 eV, and formation energies in both HSE06 and r²SCAN by 0.2, apart from two sites in Si₃N₄. Where we compared them, HSE06's gaps of such cells lay from about 1.5 eV under measured ones (SiO₂ and AlN) to about 1 over (Nb₂O₅), so whether a level near an edge is in a real film's gap isn't settled.", "check_against_measurements": "In HSE06, eleven vertical levels in amorphous oxides were 0.9 eV from measured absorption, photoemission and detrapping energies (root mean square), which misses our bar of 0.6, though an absorption also has the attraction that these leave out. The error in a change was 1.2 eV, against 2.1 for predicting none. HSE06's thermodynamic levels in two silicate glasses failed against redox potentials in melts: under 80% of pairs were in order, and changes were worse than predicting none. A melt compensates each charge and these cells don't, and the errors follow the defect's charge, by about 1 eV for each unit.", "definitions": "A level is the Fermi level at which two relaxed charges are equal in energy, whatever barrier lies between them. A vertical level keeps the atoms of its first charge, and has no attraction between electron and hole. Each method's edges are its own highest filled and lowest empty levels of the same cell with nothing added. They can be tail states, and they and the film's own traps can lie on the miscoordinated atoms that a fast quench leaves. U is the level at which a charge gains an electron less that at which it loses one. It is given only at sites where every carrier is on or beside the defect, so its mean needn't be the difference of the mean levels. A carrier counts as spread if under about half of it lies in a sphere of 15 atoms' volume. So small a cell can't hold a shallow, hydrogen-like state. A state with no unpaired electron is spin-restricted. Each method has its own state of each charge, which is the lowest that it found, except that one with a spread carrier has to be 0.7 eV lower to count, and one with a carrier trapped elsewhere 0.5 eV. Charges that weren't tried can be lower, as the film itself can trap further carriers. A bond is any contact within 0.45 Å of the covalent radii's sum that no third atom bridges at over 80°. Formation energies have the Fermi level at the method's own valence edge, and exchange atoms with F₂ molecules and O₂ molecules. They leave out what the glass itself gained, where undoing the defect shows a gain. An atom's spin or share is that in its Voronoi cell.", "charges_tried": ["+1", "0", "−1"], "site": "4 of 6", "place_angstrom": [3.32, 5.77, 3.69], "bonds_of_the_O_that_was_there_in_r2scan": "La at 2.18, La at 2.27, La at 2.45 Å", "the_host_cells_atoms_by_number_of_bonds_in_r2scan": {"La": {"7": 9, "8": 11}, "O": {"2": 6, "3": 37, "4": 27}, "Si": {"4": 20}}, "structure_before_relaxing_made_from_the_r2scan_host": {"lattice_angstrom": [[11.594, 0.433, 0.045], [0.423, 11.785, 0.27], [0.039, 0.266, 11.547]], "positions_angstrom": {"La1": [11.69, 1.93, 10.13], "La2": [5.4, 6.69, 3.81], "La3": [5.54, 3.78, 9.03], "La4": [1.68, 7.11, 2.46], "La5": [2.42, 5.55, 10.55], "La6": [10.77, 10.12, 4.49], "La7": [8.14, 5.8, 6.64], "La8": [7.86, 1.91, 0.59], "La9": [6.94, 9.87, 1.71], "La10": [2.31, 8.51, 5.87], "La11": [8.22, 9.17, 9.61], "La12": [11.23, 7.42, 8.13], "La13": [4.3, 11.31, -0.35], "La14": [8.88, 5.69, 10.52], "La15": [5.72, 9.76, 6.34], "La16": [11.24, 1.86, 6.17], "La17": [9.52, 6.13, 2.95], "La18": [7.69, 0.69, 6.08], "La19": [2.5, 3.75, 3.77], "La20": [3.79, 1.37, 6.9], "O21": [11.83, 5.57, 4.06], "O22": [1.17, 5.06, 8.59], "O23": [5.04, 6.18, 0.65], "O24": [7.42, 1.89, 9.53], "O25": [5.51, 12.78, 9.32], "O26": [6.96, 2.61, 4.5], "O27": [6.04, 2.8, 6.89], "O28": [5.96, 5.86, 8.06], "O29": [0.39, 9.15, 11.38], "O30": [3.55, 8.46, 3.29], "O31": [6.94, 7.68, 5.48], "O32": [5.33, 1.5, 0.43], "O33": [8.02, 8.3, 3.1], "O34": [1.81, 0.94, 11.66], "O35": [9.4, 1.95, 4.73], "O36": [0.67, 3.67, 10.91], "O37": [2.05, 1.39, 5.09], "O38": [5.17, 3.83, 1.8], "O39": [0.91, 8.43, 4.11], "O40": [6.08, 4.99, 5.26], "O41": [8.93, 7.01, 8.53], "O42": [1.37, 4.0, 6.07], "O43": [10.89, 7.77, 1.8], "O44": [10.59, 5.49, 6.58], "O45": [0.71, 11.15, 8.43], "O46": [10.34, 11.55, 6.72], "O47": [8.82, 4.54, 4.57], "O48": [3.11, 2.29, 1.72], "O49": [8.54, 3.02, 2.39], "O50": [0.53, 2.5, 1.81], "O51": [6.31, 8.57, 8.31], "O52": [4.29, 7.69, 7.0], "O53": [1.46, 4.9, 1.29], "O54": [5.73, 9.53, 3.85], "O55": [9.49, 2.04, 7.83], "O56": [4.49, 10.74, 1.95], "O57": [4.0, 3.8, 10.99], "O58": [3.26, 3.56, 8.01], "O59": [9.45, 9.68, 0.51], "O60": [6.91, 4.52, 11.41], "O61": [11.02, 10.83, 2.35], "O62": [8.01, 4.22, 8.55], "O63": [0.96, 11.17, 5.2], "O64": [8.16, 10.04, 5.28], "O65": [7.0, 11.34, 10.95], "O66": [2.44, 0.51, 9.03], "O67": [9.53, 3.19, 10.31], "O68": [7.12, 7.39, 10.9], "O69": [3.52, 10.73, 4.56], "O70": [10.12, 7.74, 10.82], "O71": [5.87, 11.94, 6.24], "O72": [5.31, 8.88, 0.04], "O73": [7.66, 11.35, 8.43], "O74": [1.63, 0.33, 2.7], "O75": [1.45, 7.59, 9.46], "O76": [4.32, 2.97, 4.97], "O77": [2.56, 7.76, 11.76], "O78": [3.18, 10.48, 7.41], "O79": [0.26, 9.03, 6.87], "O80": [9.88, 0.77, 11.46], "O81": [1.09, 6.57, 6.18], "O82": [2.54, 9.91, 10.04], "O83": [10.27, 9.83, 8.85], "O84": [8.49, 11.58, 1.96], "O85": [7.05, 5.7, 2.22], "O86": [4.61, 7.21, 9.77], "O87": [10.37, 4.9, 1.03], "O88": [0.79, 2.45, 7.99], "O89": [9.53, 7.72, 5.08], "Si90": [0.27, 3.86, 0.87], "Si91": [10.62, 8.49, 0.39], "Si92": [7.01, 12.23, 9.6], "Si93": [9.93, 11.14, 1.26], "Si94": [1.67, 3.8, 7.73], "Si95": [8.14, 8.49, 4.73], "Si96": [11.13, 10.62, 7.77], "Si97": [1.75, 8.6, 10.66], "Si98": [2.35, 10.9, 8.71], "Si99": [4.25, 9.9, 3.3], "Si100": [8.48, 3.08, 3.99], "Si101": [5.8, 3.42, 5.39], "Si102": [5.27, 7.3, 8.23], "Si103": [6.13, 5.0, 1.11], "Si104": [5.52, 7.63, 11.11], "Si105": [1.83, 0.02, 4.26], "Si106": [8.7, 2.83, 8.96], "Si107": [11.91, 5.7, 5.68], "Si108": [1.73, 1.4, 1.53], "Si109": [4.41, 2.76, 0.8], "F110": [3.32, 5.77, 3.69]}}, "gap_in_hse06_ev": 5.71, "gap_in_r2scan_ev": 4.49, "levels": [{"charges": "+1/0", "above_valence_edge_in_hse06_ev": 4.94, "below_conduction_edge_in_hse06_ev": 0.77, "above_valence_edge_in_r2scan_ev": 4.01, "notes_on_hse06": ["Here a carrier lies mainly on the film's atoms beyond the defect's first neighbours at charge 0, in a trap that the film has anyway or that the defect made."]}, {"charges": "0/−1", "above_valence_edge_in_hse06_ev": 5.32, "below_conduction_edge_in_hse06_ev": 0.39, "above_valence_edge_in_r2scan_ev": 4.38, "notes_on_hse06": ["Here a carrier lies mainly on the film's atoms beyond the defect's first neighbours at charge 0 and −1, in a trap that the film has anyway or that the defect made."]}], "states_in_hse06": [{"charge": "+1", "unpaired_electrons": 0, "lowest_of_the_charges_tried_at_fermi_levels": "below 4.94 eV", "formation_energy_in_hse06_ev": -4.39, "formation_energy_in_r2scan_ev": -3.51, "correction_included_in_hse06_ev": 0.12, "bonds_of_the_added_F": "La at 2.33, La at 2.47, La at 2.57 Å", "unpaired_electrons_tried_in_either_method": [0], "starts": {"HSE06": 1, "r²SCAN": 7}, "largest_force_ev_per_angstrom": 0.044, "relaxed_positions_of_atoms_that_moved_over_0.15_angstrom": {"La2": [5.62, 6.79, 3.78], "La19": [2.42, 3.61, 3.81], "O33": [7.85, 8.2, 3.07], "O89": [9.63, 7.83, 4.86]}}, {"charge": "0", "unpaired_electrons": 1, "carriers": "some trapped elsewhere in the film", "lowest_of_the_charges_tried_at_fermi_levels": "above 4.94 eV and below 5.32 eV", "formation_energy_in_hse06_ev": 0.55, "formation_energy_in_r2scan_ev": 0.5, "bonds_of_the_added_F": "La at 2.36, La at 2.50, La at 2.54 Å", "atoms_with_most_spin": [{"atom": "La15", "spin": 0.28, "from_the_added_atom_angstrom": 5.1, "bonds": "O at 2.26, O at 2.42, O at 2.49, O at 2.54, O at 2.61, O at 2.76, O at 2.98, O at 3.06 Å"}, {"atom": "La2", "spin": 0.18, "from_the_added_atom_angstrom": 2.5, "bonds": "O at 2.40, O at 2.44, F at 2.50, O at 2.56, O at 2.56, O at 2.68, O at 2.75, O at 2.98 Å"}, {"atom": "La10", "spin": 0.17, "from_the_added_atom_angstrom": 3.5, "bonds": "O at 2.28, O at 2.29, O at 2.39, O at 2.39, O at 2.56, O at 2.87 Å"}], "other_minima": [{"uncorrected_energy_over_this_in_hse06_ev": 0.17, "unpaired_electrons": 1}, {"uncorrected_energy_over_this_in_hse06_ev": 0.36, "unpaired_electrons": 1}, {"uncorrected_energy_over_this_in_hse06_ev": 0.69, "unpaired_electrons": 1, "carriers": "on or beside the defect"}], "unpaired_electrons_tried_in_either_method": [1], "starts": {"HSE06": 4, "r²SCAN": 15}, "largest_force_ev_per_angstrom": 0.038, "relaxed_positions_of_atoms_that_moved_over_0.15_angstrom": {"La2": [5.51, 6.88, 3.76], "La10": [2.38, 8.39, 5.96], "La15": [5.55, 9.57, 6.33], "La18": [7.57, 0.5, 5.94], "La19": [2.39, 3.6, 3.79], "O23": [5.14, 6.26, 0.87], "O30": [3.63, 8.39, 2.93], "O33": [7.84, 8.18, 3.07], "O35": [9.29, 2.01, 4.96], "O39": [1.06, 8.44, 4.09], "O49": [8.63, 2.97, 2.52], "O52": [4.17, 7.59, 7.32], "O55": [9.8, 2.0, 8.19], "O64": [8.21, 10.08, 5.08], "O67": [9.48, 3.28, 10.47], "O69": [3.37, 10.61, 4.45], "O71": [5.77, 11.82, 6.24], "O85": [7.16, 5.59, 2.3], "O86": [4.68, 7.11, 9.96], "O89": [9.57, 7.78, 4.92], "Si102": [5.29, 7.25, 8.4]}}, {"charge": "−1", "unpaired_electrons": 2, "carriers": "some trapped elsewhere in the film", "lowest_of_the_charges_tried_at_fermi_levels": "above 5.32 eV", "formation_energy_in_hse06_ev": 5.87, "formation_energy_in_r2scan_ev": 4.87, "correction_included_in_hse06_ev": 0.13, "bonds_of_the_added_F": "La at 2.48, La at 2.49, La at 2.50 Å", "atoms_with_most_spin": [{"atom": "La19", "spin": 0.3, "from_the_added_atom_angstrom": 2.5, "bonds": "O at 2.33, O at 2.47, F at 2.49, O at 2.57, O at 2.62, O at 2.63, O at 2.89, O at 3.13, O at 3.18 Å"}, {"atom": "La16", "spin": 0.29, "from_the_added_atom_angstrom": 6.0, "bonds": "O at 2.36, O at 2.47, O at 2.48, O at 2.49, O at 2.55, O at 2.71, O at 3.07, O at 3.15 Å"}, {"atom": "La15", "spin": 0.27, "from_the_added_atom_angstrom": 5.2, "bonds": "O at 2.25, O at 2.43, O at 2.49, O at 2.53, O at 2.62, O at 2.78, O at 2.92, O at 3.06 Å"}, {"atom": "La2", "spin": 0.18, "from_the_added_atom_angstrom": 2.5, "bonds": "O at 2.37, O at 2.45, F at 2.48, O at 2.53, O at 2.57, O at 2.73, O at 2.90, O at 2.99 Å"}], "other_minima": [{"uncorrected_energy_over_this_in_hse06_ev": 0.28, "unpaired_electrons": 0}], "unpaired_electrons_tried_in_either_method": [0, 2], "starts": {"HSE06": 2, "r²SCAN": 19}, "largest_force_ev_per_angstrom": 0.004, "relaxed_positions_of_atoms_that_moved_over_0.15_angstrom": {"La10": [2.38, 8.39, 5.96], "La15": [5.56, 9.56, 6.29], "La18": [7.58, 0.5, 5.95], "La19": [2.21, 3.42, 3.84], "O23": [5.16, 6.25, 0.84], "O30": [3.63, 8.32, 2.9], "O33": [7.89, 8.19, 3.05], "O35": [9.21, 1.98, 4.95], "O37": [2.19, 1.21, 5.17], "O39": [1.06, 8.43, 4.09], "O52": [4.18, 7.57, 7.3], "O55": [9.82, 2.02, 8.16], "O63": [0.85, 11.25, 5.08], "O64": [8.19, 10.04, 5.1], "O67": [9.49, 3.26, 10.46], "O69": [3.35, 10.53, 4.42], "O71": [5.78, 11.8, 6.24], "O74": [1.71, 0.49, 2.71], "O85": [7.18, 5.6, 2.28], "O86": [4.69, 7.12, 9.94], "Si99": [4.21, 9.8, 3.18], "Si102": [5.3, 7.25, 8.39]}}]}